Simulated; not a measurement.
{"property": "formation energy and charge levels of a defect in a 2D semiconductor or insulator", "host": "monolayer WTe₂ (2H)", "formula": "WTe2", "defect": "an adatom of H", "symbol": "H_ad", "series": ["Adatoms on monolayer WTe₂, with what is put in changing", "Monolayers with H as an adatom, with the host changing"], "method": "Plane-wave PAW DFT in our DFT code, on a free-standing monolayer that repeats only in its plane, with no symmetry and no vibrations. r²SCAN+rVV10 made 108 rough relaxations in a cell of 36 sites at one k-point, from different sites, remade bonds, random moves and net spins, and from the lowest neutral shapes among 120 relaxations in the learned potential PET-MAD and in another. r²SCAN+rVV10 relaxed the lowest few at each charge in the main cell of 108 sites at Γ, and HSE06, which has no dispersion here, relaxed the lowest few of those, and each charge's shape at the next. r²SCAN+rVV10 also tried HSE06's lowest. rev-vdW-DF2 relaxed only r²SCAN+rVV10's lowest, or failing that HSE06's. Each of these three functionals has its own lattice, which is held. Forces were brought under 0.025 eV/Å. The charges from −2 to +2 were tried. The screened hybrid is a single point on HSE06's structure. It is r²SCAN with a share of exact exchange that follows the sheet's calculated screening, from 5% at short range to 100% at long range. Spin–orbit coupling is only in the values that name it, which are single points with any moment along the normal. Each listed charge's lowest state in the main cell was tested by our DFT code's search for lower electronic states. A charged cell is corrected to a lone defect by our own form of the dielectric-slab correction (after Komsa and others, Phys. Rev. X 4, 031044), with r²SCAN+rVV10's static polarisabilities and the far atoms' potentials. The large cell has 243 sites.", "lab_check_and_known_error": "This kind missed its lab check for levels, sites and ionisation energies, and passed it for the type of doping. The levels were measured by tunnelling in Mo and W dichalcogenides on substrates, while these sheets are free, and are themselves uncertain by 0.1 to 0.35 eV. With spin–orbit shifts added, HSE06's one-electron levels missed 21 measured depths by 0.30 eV on average (14% of the gap, against a mark of 10%), mostly by being shallower, and ordered 87% of clearly different pairs rightly. Its charge transition levels missed 12 by 0.29 eV (15%), the screened hybrid's by 0.27 (14%), and both ordered only 55% rightly. HSE06 had the measured type of doping in 24 of 26 cases, and the site, shape or spin in 10 of 14, some of them measured on thicker crystals, and two hosts' ionisation energies missed by 3% on average. Before doubtful measurements were set aside those were 25 of 29, 10 of 15 and, for three hosts, 6%. No formation energy was checked against a measurement. In r²SCAN+rVV10, and mostly in Mo and W dichalcogenides, a cell about twice as large moved formation energies and levels by 0.02 eV on average (under 1% of the mean energy or gap), though a shallow carrier's can move by 0.2. In that functional VASP repeated 49 formation energies to 0.02 eV on average (0.7% of their mean size), and 99 levels to under 0.01 eV (0.3% of the gap). In 59 cases from across this kind, a search with three times the starts found an HSE06 state that was over 0.1 eV lower (4% of a typical gap) at 10 of 195 charges, by up to 0.85 eV, though at none in a Mo or W dichalcogenide.", "definitions": "A defect counts as named while its guests stay near their sites and no other atom leaves its own by most of a bond. Other defects of the same atoms, such as swaps, weren't searched in full. Charge transition levels are thermodynamic, between the lowest shapes and spins found at each charge, and include the weakly screened energy of charging a sheet in vacuum. Of the band gaps, only the screened hybrid's and G₀W₀'s have that energy too, so a level just beyond another method's edge (a negative depth) can be inside a free sheet's gap. The screened hybrid's depths can be a few tenths of an eV too large, as its gap is mostly wider than G₀W₀'s and lacks spin–orbit coupling. A substrate or a dielectric would narrow the gap, and make donors and acceptors shallower. A carrier spreads over the cell if its mean weight on the outer half of the atoms is over 60% of that on all. A charge that is only such a carrier isn't counted, and a method that doesn't hold a charge has no value for its levels. A defect that is positive at mid-gap acts as a donor, and one that is negative as an acceptor, while a neutral one may still be a deep trap. There two charges are given where a level lies within 0.1 eV, and a neutral defect's spread carrier counts as given up. The screening length is 2π times the in-plane polarisability. One-electron levels are Kohn–Sham eigenvalues above that method's valence band, aligned by the far atoms with no charge correction. They're among the ten bands on either side of the last filled one, less those that spread over the cell. Without spin or spin–orbit coupling each holds two electrons. HSE06's solid reservoirs have r²SCAN+rVV10's cells, which are scaled to its own minimum unless they hold layers, chains or molecules. In a limit that is rich in one of the host's elements, the monolayer sets the other's, and no further compound is considered. A method in which the monolayer is unstable against its elements has no such limits. Heights count from the bent sheet, and nearest atoms are in Å from the defect's middle, with z along the normal. Moments are Hirshfeld's. A small v is a vacancy.", "notes": ["This semiconducting 2H form of WTe₂ is metastable. In r²SCAN+rVV10 the 1T′ monolayer is 0.12 eV lower for each formula unit.", "In HSE06 and r²SCAN+rVV10 neutral H_ad is metastable, since the same atoms are lower as another defect, which is described at the end. No barrier between them was calculated, and no other neutral value is of that form.", "At the charge +2, r²SCAN+rVV10 didn't hold a further hole at the defect.", "In r²SCAN+rVV10 the level to the charge -2 lies well inside the conduction band, and isn't listed."], "host_values": {"lattice_constants_Å": {"HSE06": [3.52], "r²SCAN+rVV10": [3.538], "rev-vdW-DF2": [3.541]}, "bonds_in_HSE06_Å": {"W–Te": [2.71]}, "band_gap_eV": {"HSE06": 1.53, "screened hybrid": 1.9, "r²SCAN+rVV10": 1.18, "rev-vdW-DF2": 1.1, "r²SCAN+rVV10 with spin–orbit coupling": 0.86, "G₀W₀ from r²SCAN, on HSE06's structure": 1.71}, "valence_band_from_the_vacuum_eV": {"HSE06": -5.0, "screened hybrid": -5.2, "r²SCAN+rVV10": -4.88, "rev-vdW-DF2": -4.9, "r²SCAN+rVV10 with spin–orbit coupling": -4.59}, "static_screening_length_in_r²SCAN+rVV10_Å": 61.4, "carriers_trapped_by_the_perfect_sheet": {"about": "In the same cells and methods, the sheet with no defect was searched for a pair of holes or of electrons that traps itself, from joined atoms and broken bonds, and in HSE06 for a single carrier, from a few distortions. A positive depth means that they are lower trapped than in the band, and a negative one that the state is metastable. No barrier to trapping was calculated, and none of this was checked against a measurement.", "states": [{"carriers": "an electron", "structure_in_HSE06": "No bond is made or broken. The largest moment is 0.49 μB, on W.", "transition": "(0/-1)", "below_the_conduction_band_eV": {"HSE06": -0.28, "screened hybrid": -0.08}}]}, "formation_energy_eV_per_formula_unit": {"HSE06": -0.39, "r²SCAN+rVV10": 0.01, "rev-vdW-DF2": 0.06}}, "formation_energy_when_neutral_eV": {"caution": "Some of these results are doubtful; see the notes after them.", "from H₂ gas": {"HSE06": 1.85, "r²SCAN+rVV10": 1.71, "rev-vdW-DF2": 1.68, "r²SCAN+rVV10 in the large cell": 1.75}, "notes_on_the_results": {"caution": ["At the charge 0 the same atoms were 1.1 eV lower as another defect, in HSE06, which isn't counted."]}}, "energy_released_as_the_free_neutral_atom_joins_the_sheet_eV": {"HSE06": 0.42, "r²SCAN+rVV10": 0.62, "rev-vdW-DF2": 0.75, "r²SCAN+rVV10 in the large cell": 0.58}, "charge_with_the_Fermi_level_at_mid_gap": {"HSE06": "+1", "screened hybrid": "+1", "r²SCAN+rVV10": "+1", "rev-vdW-DF2": "+1"}, "charges_stable_within_the_gap": {"HSE06": [1, 0, -1], "screened hybrid": [1, 0, -1]}, "charge_transition_levels": [{"transition": "(+1/0)", "caution": "Some of these results are doubtful; see the notes after them.", "from_the_vacuum_eV": {"HSE06": -4.05, "screened hybrid": -4.06, "r²SCAN+rVV10": -4.17, "rev-vdW-DF2": -4.24, "r²SCAN+rVV10 with spin–orbit coupling": -4.16, "r²SCAN+rVV10 in the large cell": -4.13}, "above_the_valence_band_eV": {"HSE06": 0.95, "screened hybrid": 1.14, "r²SCAN+rVV10": 0.71, "rev-vdW-DF2": 0.65, "r²SCAN+rVV10 with spin–orbit coupling": 0.43, "r²SCAN+rVV10 in the large cell": 0.75}, "below_the_conduction_band_eV": {"HSE06": 0.58, "screened hybrid": 0.76, "r²SCAN+rVV10": 0.47, "rev-vdW-DF2": 0.44, "r²SCAN+rVV10 with spin–orbit coupling": 0.43, "r²SCAN+rVV10 in the large cell": 0.43}, "notes_on_the_results": {"caution": ["At the charge +1 the same atoms were 1.0 eV lower as another defect, in r²SCAN+rVV10's rough search, which isn't counted. At the charge 0 the same atoms were 1.1 eV lower as another defect, in HSE06, which isn't counted."]}}, {"transition": "(0/-1)", "caution": "Some of these results are doubtful; see the notes after them.", "from_the_vacuum_eV": {"HSE06": -3.72, "screened hybrid": -3.76, "r²SCAN+rVV10": -3.72, "rev-vdW-DF2": -3.88, "r²SCAN+rVV10 with spin–orbit coupling": -3.69, "r²SCAN+rVV10 in the large cell": -3.77}, "above_the_valence_band_eV": {"HSE06": 1.28, "screened hybrid": 1.44, "r²SCAN+rVV10": 1.15, "rev-vdW-DF2": 1.02, "r²SCAN+rVV10 with spin–orbit coupling": 0.9, "r²SCAN+rVV10 in the large cell": 1.11}, "below_the_conduction_band_eV": {"HSE06": 0.25, "screened hybrid": 0.46, "r²SCAN+rVV10": 0.02, "rev-vdW-DF2": 0.08, "r²SCAN+rVV10 with spin–orbit coupling": -0.04, "r²SCAN+rVV10 in the large cell": 0.06}, "notes_on_the_results": {"caution": ["At the charge 0 the same atoms were 1.1 eV lower as another defect, in HSE06, which isn't counted. At the charge -1 the same atoms were 0.6 eV lower as another defect, in r²SCAN+rVV10's rough search, which isn't counted."]}}], "agreement_of_the_methods": "HSE06, r²SCAN+rVV10 and rev-vdW-DF2 agree on the sign of the formation energy from the elements, and span 0.17 eV, or 9% of the largest. HSE06, screened hybrid, r²SCAN+rVV10 and rev-vdW-DF2 agree on its charge at mid-gap. From the vacuum, the 4 functionals' (+1/0) levels span 0.19 eV, or 12% of HSE06's gap. From the vacuum, the 4 functionals' (0/-1) levels span 0.16 eV, or 10% of HSE06's gap.", "states": [{"charge": 1, "method": "HSE06", "net_spin_μB": 0, "structure": "One H lies 0.01 Å beyond the sheet's outer plane of atoms, in line with a site of W along the normal, with 1 W at 1.74 Å.", "Bader_charges_e": ["H -0.23"], "one_electron_levels_in_the_gap_eV": {"HSE06": ["1.36: empty, 78% on W, 19% on Te"], "r²SCAN+rVV10 with spin–orbit coupling": ["0.73 (×2): empty"]}, "charge_correction_eV": 0.67, "nearest_atoms": ["H 0.00 0.00 1.86", "W 0.01 0.00 0.12", "Te 0.01 2.17 1.85", "Te -1.88 -1.10 1.85", "Te 1.89 -1.09 1.85", "W -1.77 3.06 0.05", "W -3.54 0.00 0.05", "W 1.79 3.07 0.04", "W -1.76 -3.09 0.04", "W 1.77 -3.08 0.04", "W 3.56 0.00 0.04", "Te -3.54 2.04 1.84", "Te 3.55 2.04 1.84", "Te 0.01 -4.10 1.84", "Te -1.75 -1.02 -1.71", "Te 0.01 2.02 -1.71", "Te 1.76 -1.02 -1.71"]}, {"charge": 0, "method": "HSE06", "net_spin_μB": 1, "structure": "One H lies 0.02 Å beyond the sheet's outer plane of atoms, in line with a site of W along the normal, with 1 W at 1.69 Å.", "largest_moments_μB": ["W 0.13", "W 0.08", "W 0.08", "W 0.08", "W 0.07", "W 0.07", "W 0.07"], "Bader_charges_e": ["H -0.23"], "one_electron_levels_in_the_gap_eV": {"HSE06": ["1.03: up, filled, 74% on W, 23% on Te", "1.40: down, empty, 78% on W, 20% on Te"], "r²SCAN+rVV10 with spin–orbit coupling": ["0.63: filled", "0.77: empty"]}, "nearest_atoms": ["H 0.00 0.00 1.89", "W 0.00 0.00 0.20", "Te -0.01 2.20 1.84", "Te 1.91 -1.11 1.84", "Te -1.91 -1.11 1.84", "W 1.82 3.09 0.06", "W 3.59 0.02 0.06", "W -1.83 3.09 0.05", "W -3.60 0.03 0.05", "W 1.77 -3.13 0.05", "W -1.77 -3.13 0.05", "Te 0.00 2.02 -1.66", "Te 1.75 -1.02 -1.65", "Te -1.75 -1.02 -1.65", "Te 3.55 2.05 1.86", "Te -3.56 2.05 1.86", "Te 0.00 -4.11 1.86"], "next_states_found": [{"higher_by_eV": {"HSE06": 0.01}, "net_spin_μB": 1, "structure": "One H lies 1.21 Å beyond the sheet's outer plane of atoms, leaning from its nearest atom, with 1 Te at 1.79 Å."}]}, {"charge": -1, "method": "HSE06", "net_spin_μB": 0, "structure": "One H lies 1.13 Å beyond the sheet's outer plane of atoms, in a hollow, with 3 Te at 2.26 and 2.28 (×2) Å.", "Bader_charges_e": ["H -0.37"], "one_electron_levels_in_the_gap_eV": {"HSE06": ["0.68: filled, 47% on W, 34% on Te, 19% on H"], "r²SCAN+rVV10 with spin–orbit coupling": ["0.39 (×2): filled"]}, "charge_correction_eV": 0.68, "nearest_atoms": ["H 0.00 0.00 2.94", "Te 1.71 0.99 1.85", "Te -1.74 0.99 1.85", "Te -0.01 -2.01 1.85", "W -0.01 2.01 0.03", "W 1.73 -1.02 0.03", "W -1.76 -1.02 0.03"], "next_states_found": [{"higher_by_eV": {"HSE06": 0.16}, "net_spin_μB": 0, "structure": "One H lies 0.06 Å beyond the sheet's outer plane of atoms, with 1 W at 1.69 Å."}, {"higher_by_eV": {"HSE06": 0.23}, "net_spin_μB": 0, "structure": "One H lies 0.08 Å beyond the sheet's outer plane of atoms, in line with a site of W along the normal, with 1 W at 1.66 Å."}]}], "lowest_neutral_shapes_of_the_search": [{"method": "r²SCAN+rVV10, roughly, in the small cell", "above_the_lowest_eV": 0.0, "net_spin_μB": 1, "structure": "One H lies 1.22 Å beyond the sheet's outer plane of atoms, leaning from its nearest atom, with 1 Te at 1.83 Å."}, {"method": "r²SCAN+rVV10, roughly, in the small cell", "above_the_lowest_eV": 0.07, "net_spin_μB": 1, "structure": "One H lies 0.01 Å beyond the sheet's outer plane of atoms, with 1 W at 1.73 Å and 1 Te at 2.01 Å."}, {"method": "r²SCAN+rVV10, roughly, in the small cell", "above_the_lowest_eV": 0.11, "net_spin_μB": 1, "structure": "One H lies 1.79 Å from the sheet's middle plane, in line with a site of W along the normal, with 1 W at 1.68 Å."}, {"method": "r²SCAN+rVV10, roughly, in the small cell", "above_the_lowest_eV": 0.14, "net_spin_μB": 1, "structure": "One H lies 1.78 Å from the sheet's middle plane, in line with a site of W along the normal, with 1 W at 1.72 Å. Of the host's atoms, these have drawn together: W–W from 3.54 to 2.90 Å, W–W from 3.54 to 2.91 Å, W–W from 3.54 to 2.92 Å, W–W from 3.54 to 2.94 Å (×2) and W–W from 3.54 to 2.96 Å (×2), among others."}], "the_same_neutral_atoms_as_another_defect": {"lower_by_eV": {"HSE06": 1.14, "r²SCAN+rVV10": 1.02}, "method": "HSE06", "net_spin_μB": 1, "structure": "One H lies in the sheet's middle plane, bridging two atoms, with 2 W at 1.88 Å."}, "run_times": ["r²SCAN+rVV10 single point in our DFT code (36 atoms): 15 s on 4 vCPUs (AMD EPYC).", "r²SCAN+rVV10 rough relaxations of the search, up to eight in turn, in our DFT code, 17 runs (37 atoms): 35 to 5,725 s each on 4 vCPUs (AMD EPYC, Intel Xeon).", "relaxations with a learned potential, and not DFT (37 atoms): 11 s on one shared H100.", "relaxations with the learned potential PET-MAD, and not DFT (37 atoms): 64 s on 16 vCPUs (Intel Xeon).", "r²SCAN+rVV10 single point in our DFT code, 5 runs (108 to 109 atoms): 61 to 193 s each on 16 vCPUs (AMD EPYC, Intel Xeon).", "r²SCAN+rVV10 relaxation in our DFT code, 17 runs (109 atoms): 109 to 2,184 s each on 16 vCPUs (AMD EPYC, Intel Xeon).", "HSE06 single point in our DFT code (108 atoms): 20 s on one H200.", "HSE06 relaxation in our DFT code, 6 runs (109 atoms): 272 to 761 s each on 16 vCPUs (AMD EPYC, Intel Xeon).", "r²SCAN+rVV10 search for a lower electronic state in our DFT code, 5 runs (109 atoms): 353 to 858 s each on 16 vCPUs (AMD EPYC, Intel Xeon).", "HSE06 search for a lower electronic state in our DFT code, 4 runs (109 atoms): 64 to 78 s each on one H200.", "HSE06 relaxation in our DFT code, 3 runs (109 atoms): 27 to 32 s each on one H200.", "screened hybrid single point in our DFT code (108 atoms): 39 s on one H200.", "screened hybrid single point with a search for a lower electronic state in our DFT code, 3 runs (109 atoms): 58 to 150 s each on one H200.", "rev-vdW-DF2 single point in our DFT code (108 atoms): 44 s on 16 vCPUs (AMD EPYC).", "rev-vdW-DF2 relaxation with a search for a lower electronic state in our DFT code, 3 runs (109 atoms): 89 to 354 s each on 16 vCPUs (AMD EPYC, Intel Xeon).", "r²SCAN+rVV10 spin–orbit single point in our DFT code (108 atoms): 17 s on one H200.", "r²SCAN+rVV10 spin–orbit single point with a search for a lower electronic state in our DFT code, 3 runs (109 atoms): 24 to 97 s each on one H200.", "r²SCAN+rVV10 single point in our DFT code (243 atoms): 18 s on one H200.", "r²SCAN+rVV10 relaxation in our DFT code, 3 runs (244 atoms): 19 to 39 s each on one H200.", "HSE06 search for a lower electronic state in our DFT code (109 atoms): 2,562 s on 32 vCPUs (Intel Xeon)."]}